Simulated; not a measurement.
{"formula": "EuPdTl2", "space_group": "Cmcm", "property": "optical response and colour of a metal", "method": {"name": "r²SCAN", "program": "dft", "known_error": "In our tests on 21 metals, its reflectance near 633 nm missed the measured one by 4 percentage points in the median, but by 19 to 28 in copper, TiN and AuAl₂, and in an earlier test by 38 in VN."}, "notes": ["The spectrum is that of independent particles, without local fields or spin–orbit coupling. The free electrons' damping isn't calculated, but taken as 0.1 eV. The transitions between bands are smeared by 0.1 eV, and their lifetimes, which would smooth peaks and dips, are left out.", "A reflectance is a flat surface's at normal incidence, and the colour is that of its mirror reflection in daylight. They and ε are means over polarisations. The film is free-standing and has that mean ε, and the sunlight is AM1.5G. The sphere is far smaller than the wavelength, and a value for a range is a mean over photon energy.", "These are the figures of the magnetic order that is given, and can change much with that order. The plasma energy and colour can be far off if the moments are false. r²SCAN misplaces the f levels of Eu, so the transitions from or to them are unreliable.", "The lowest plasmon is taken as the first energy at which ε₁ rises through zero with an ε₂ under 2, or under 5 if that zero is sharp. The strongest peak of energy loss can lie far higher. Over 8 eV ε₁ often grazes zero, so the plasmon can be many eV wide, and another zero could have counted. Its energy hasn't been tested against measurement.", "The remaining notes are on the crystal's structure and ground state.", "r²SCAN puts Eu's filled 4f levels too high, which narrows the gap of a compound of divalent Eu or closes it, and its volume can be 5% too small.", "r²SCAN can choose the wrong magnetic order in a metal."], "caution": "The crystal's structure or ground state is in some doubt; see the notes after the results.", "structure": {"cell": {"a": 4.473, "b": 10.915, "c": 8.168}, "sites": [["Eu", "4c", 0, 0.0676, 0.25], ["Pd", "4c", 0, 0.7834, 0.25], ["Tl", "8f", 0, 0.3562, 0.0497]], "relaxed_in": "r²SCAN", "starting_structure": "a measured one from the Crystallography Open Database"}, "values": {"unscreened_plasma_energy_of_free_electrons_eV": 4.21, "least_unscreened_plasma_energy_over_polarisations_eV": 4.1, "polarisation_of_plasmon_and_onset": "none, as they are those of the mean ε", "lowest_plasmon_eV": 10.53, "interband_onset_eV": null, "reflectance_percent": {"450 nm": 53, "550 nm": 58, "633 nm": 55, "650 nm": 55}, "permittivity_at_633_nm": {"ε1": -2.7, "ε2": 18}, "interband_ε2": {"0.5 eV": 71, "0.75 eV": 48, "1 eV": 37, "1.25 eV": 31, "1.5 eV": 20, "2 eV": 18, "3 eV": 12, "5 eV": 4.5}, "plasmonic_quality_−ε1/ε2_at_633_nm": 0.15, "colour_CIELAB": {"L*": 80, "a*": -3, "b*": 4, "C*": 4}, "sunlight_absorbed_by_an_opaque_piece_percent": 37, "daylight_through_a_10_nm_film_percent": 25, "width_of_hyperbolic_range_eV": 0.0, "absorption_of_a_small_sphere_in_water_um2_per_um3": {"400 to 700 nm": 18, "700 to 1350 nm": 5.6}, "mean_interband_ε2_from_800_to_2500_nm": 39}, "ground_state": {"method": "r²SCAN", "program": "dft", "energy_above_hull_meV_per_atom": 0, "magnetic_order": "ferromagnetic", "kind_of_order_is_decided_in_this_method": false}, "notes_on_the_results": {"notes": ["The free electrons' plasma energy is 4.21 eV (4.4 along a, 4.1 along b and 4.1 along c). With the transitions between bands, the lowest plasmon lies at 10.53 eV, where the mean ε₁ rises through zero and ε₂, with the free electrons' part, is 1.0.", "The mean ε₂ of the transitions between bands is already over 1 at 0.3 eV, the lowest energy that is looked at, so no onset is given. A clear window, in which it stays under 1 just above the plasmon, is looked for only where the plasmon lies under 5 eV.", "At 633 nm, by axis, ε is 1.1 + 18i along a, −6.0 + 19i along b and −3.3 + 17i along c. Depending on the polarisation, it reflects 51% along a, 60% along b and 55% along c, a contrast of 9 points.", "The absorption of a small sphere of it in water has no strong, clear peak between 0.5 and 5 eV, but rises to 105 μm² per μm³ by 5 eV. The sphere's plasmon needs ε₁ near −3.5 and a small ε₂.", "From 1.87 eV to 2.07 eV, ε₁ is negative for one polarisation and positive for another. But to count as hyperbolic it has to be larger in size than ε₂ in both, and no such range is 0.05 eV wide. Within that stretch it comes nearest at 1.96 eV, where ε is 1.1 + 18i along a, −6.0 + 19i along b and −3.3 + 17i along c.", "The remaining notes are on the crystal's structure and ground state.", "The magnetic order is undecided, since the lowest states are too close to rank with confidence."]}, "run_times": {"this_property": ["r²SCAN single point with independent-particle optics (8 atoms, 576 k-points, 90 empty bands, spin-polarised): 33 min on 16 vCPUs (AMD EPYC)."]}}